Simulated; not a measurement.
{"formula": "AgIn4AlSe8", "space_group": "P-42m", "property": "dielectric response", "method": {"name": "r²SCAN perturbation theory for the field, and r²SCAN+rVV10 finite displacements for the vibrations, at 0 K", "program": "dft", "known_error": "In our tests against measurements, in r²SCAN, electronic permittivities over 5, in transition metals' compounds, were typically 16% too high (12 crystals), and static ones under 20 in those compounds were 13% off (10, mostly measured at room temperature)."}, "notes": ["In our tests on crystals that have gaps under 1.5 eV and no Pb or Bi, the electronic permittivity was up to 40% off.", "The indices and the reflectance, at normal incidence, hold well below the gap and above the vibrations, and the polarisability is by Clausius and Mossotti's relation. A single permittivity is a mean over directions, and the single index and the reflectance follow from the mean electronic permittivity. The principal indices are listed lowest first, and the birefringence is their spread.", "Tensors have x along a and y in the plane of a and b, and a Born tensor is that of the atom at its site's listed position, with a row for each direction of the field. An element's sites are numbered in the structure's order.", "The listed frequencies are harmonic, at Γ and transverse, with each degenerate set given once. Stability away from Γ wasn't calculated.", "The static permittivity is for a cell that keeps its shape, so it leaves out any part from a piezoelectric strain.", "The remaining notes are on the crystal's structure and ground state.", "r²SCAN+rVV10 puts Cu's and Ag's filled d levels too high, so such a compound's gap is typically 0.6 to 1.1 eV too narrow, and can close."], "caution": "Some of these results are doubtful; see the notes after them.", "values": {"static_permittivity": 10.6, "electronic_permittivity": 6.91, "ionic_permittivity": 3.71, "refractive_index": 2.63, "principal_refractive_indices": [2.62, 2.632, 2.632], "birefringence": 0.012, "reflectance_below_the_gap": 0.201, "electronic_polarisability_Å3_per_formula_unit": 61.3, "static_permittivity_tensor": [[11.1, 0, 0], [0, 11.1, 0], [0, 0, 9.63]], "electronic_permittivity_tensor": [[6.93, 0, 0], [0, 6.93, 0], [0, 0, 6.86]], "born_charges_e": [{"site": "Ag", "mean": 1.09, "tensor": [[1.04, 0, 0], [0, 1.04, 0], [0, 0, 1.2]]}, {"site": "In", "mean": 2.84, "tensor": [[3.2, -0.3, 0], [0.49, 2.8, 0], [0, 0, 2.53]]}, {"site": "Al", "mean": 2.42, "tensor": [[2.23, 0, 0], [0, 2.23, 0], [0, 0, 2.78]]}, {"site": "Se1", "mean": -2.03, "tensor": [[-2.0, 0.48, -0.34], [0.48, -2.0, -0.34], [-0.56, -0.56, -2.1]]}, {"site": "Se2", "mean": -1.69, "tensor": [[-1.82, 0.84, 0.26], [0.84, -1.82, 0.26], [0.05, 0.05, -1.42]]}], "infrared_active_frequencies_cm-1": [33, 43, 45, 72, 80, 86, 121, 139, 140, 161, 173, 188, 211, 214, 220, 314, 362], "permittivity_that_each_adds": [0.39, 0.1, 0.25, 0.34, 0.21, 0.06, 0.04, 0.02, 0.37, 0.0, 0.36, 0.18, 0.07, 0.46, 0.54, 0.15, 0.16], "other_optical_frequencies_cm-1": [51, 63, 64, 128, 159, 174, 191, 192, 220, 227, 239], "highest_polar_longitudinal_frequency_cm-1": 370}, "structure": {"cell": {"a": 5.8, "c": 11.512}, "sites": [["Ag", "1a", 0, 0, 0], ["In", "4m", 0, 0.5, 0.2527], ["Al", "1b", 0.5, 0.5, 0.5], ["Se", "4n", 0.2423, 0.2423, 0.3992], ["Se", "4n", 0.2727, 0.2727, 0.8792]], "relaxed_in": "r²SCAN+rVV10", "starting_structure": "a calculated one, made by putting other elements into a structure from the Materials Project or the Crystallography Open Database and relaxing it with the learned potential PET-OMat"}, "ground_state": {"method": "r²SCAN+rVV10", "program": "dft", "energy_above_hull_meV_per_atom": 12, "magnetic_order": "none"}, "notes_on_the_results": {"notes": ["The least direct gap is only 0.94 eV in r²SCAN+rVV10, whose gaps are usually too narrow, so the electronic permittivity and the figures that grow with it may be too large. In our tests r²SCAN's ε∞ was 7% above measurement in GaAs, but 29% in Cu₂O, whose band edge has d states.", "Of the 3.71 that the ions add to the mean permittivity, 0.54 comes from the vibration at 220 cm⁻¹ (kinetic energy 61% Se and 38% In), 0.46 from that at 214 cm⁻¹ (57% In and 43% Se) and 0.39 from that at 33 cm⁻¹ (47% Ag, 40% Se and 12% In). The polar vibrations' mean frequency, weighted by what each adds and taken over inverse squares, is 72 cm⁻¹.", "The lowest optical vibration's kinetic energy is 47% Ag, 40% Se and 12% In, and the highest one's 84% Al and 15% Se."]}, "run_times": {"this_property": ["r²SCAN+rVV10 finite-difference Γ-point phonons with their ground state (14 atoms, 64 k-points): 1.9 min on 16 vCPUs (AMD EPYC).", "r²SCAN DFPT permittivity and Born charges with their ground state (14 atoms, 64 k-points, 216-point k-mesh for the density and further k-points of its own for the field's response): 2.0 min on 16 vCPUs (AMD EPYC).", "Together these used 64 vCPU-minutes."]}}